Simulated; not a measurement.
{"formula": "TlPu3Br8", "space_group": "R-3m", "property": "orbital make-up of the electronic states", "method": {"name": "r²SCAN+U (U = 1 eV on Pu), with Löwdin's projections of the states", "program": "dft", "known_error": "We haven't tested it with a U on an f shell, and without a U another choice of orbitals often changes a share by 10 to 60% of itself, and typically moves a centre by 0.1 eV, or by 0.3 for an early metal's d and 0.7 for a metal's p."}, "notes": ["The DFT code projects the states on free atoms' orbitals, made orthogonal by Löwdin's method, and our own script averages over energy, so counts and shares are approximate.", "A shell's centre is the mean energy of the middle 80% of its filled states, over all its element's atoms, and its marks are the means around their 10% and 90% points. Its count includes its share of the bonds, so a formally empty shell has one too.", "Energies are from the Fermi level, and states are counted down to −12 eV, or −17 for Tl 6s, Tl 6p, Pu 6d and Br 4p. A shell may have gaps between its marks, so its centre is a mean and needn't be a level. Weight in a distant band can pull a mark far out, and the centre too.", "The U lowers the filled states of the shell that it acts on and raises the empty ones, so these figures depend on its size.", "In reality the 5f states of Pu are much changed by spin–orbit coupling and by correlation, which are left out, so their figures are only a rough guide.", "Densities of states are of both spins, and are converged to about 5%, except beside narrow peaks and in dips. Those at the Fermi level are averaged over about 0.1 eV, so beside a steep edge they take in its tail.", "The rest of the states lies in shells that aren't named, such as most elements' outer s, or in no orbital, as between the atoms. Most metals' empty p shells aren't projected on, so their neighbours' counts and shares take in part of that weight.", "The d shell of Pu is wide enough to take in part of the neighbours' states, so its weight in the filled states and at the Fermi level can be too high.", "These states are calculated without spin–orbit coupling, which would split Br 4p and Tl 6p.", "The remaining notes are on the crystal's structure and ground state.", "The ground state's moments on plutonium are the spins alone, without the orbital moments that spin–orbit coupling brings. The real moments on plutonium, and their order, may be quite different, and in many such metals they vanish.", "r²SCAN+U can choose the wrong magnetic order, or give one to a crystal that really has none."], "caution": "The crystal's structure or ground state is in some doubt; see the notes after the results.", "values": {"filled_shells": {"Tl 6s": {"electrons_per_atom": 2.0, "centre_eV": -6.15, "lower_mark_eV": -7.1, "upper_mark_eV": -3.3}, "Tl 6p": {"electrons_per_atom": 0.7, "centre_eV": null, "lower_mark_eV": null, "upper_mark_eV": -4.0}, "Pu 6d": {"electrons_per_atom": 1.4, "centre_eV": null, "lower_mark_eV": null, "upper_mark_eV": -4.0}, "Pu 5f": {"electrons_per_atom": 5.7, "centre_eV": -1.07, "lower_mark_eV": -2.0, "upper_mark_eV": -0.4}, "Br 4p": {"electrons_per_atom": 5.3, "centre_eV": -4.62, "lower_mark_eV": -5.5, "upper_mark_eV": -3.9}}, "states_at_the_fermi_level_per_eV_per_atom": 0.59, "mean_states_per_eV_per_atom_in_ranges_from_the_fermi_level": {"−1.5 to 0 eV": 0.76, "−0.3 to 0 eV": 0.55, "0 to 0.3 eV": 0.28, "0 to 1.5 eV": 0.32}, "shares_at_the_fermi_level_percent": {"Pu 5f": 93, "Pu 6d": 3, "Br 4p": 3, "the rest": 1}, "states_at_the_fermi_level_per_eV_per_atom_of_its_element": {"Tl 6s": 0.0, "Tl 6p": 0.003, "Pu 6d": 0.082, "Pu 5f": 2.22, "Br 4p": 0.023}}, "structure": {"cell": {"a": 8.752, "c": 23.735}, "sites": [["Tl", "3a", 0, 0, 0], ["Pu", "9d", 0.5, 0, 0.5], ["Br", "6c", 0, 0, 0.2367], ["Br", "18h", 0.1598, 0.8402, 0.0974]], "relaxed_in": "r²SCAN+U (U = 1 eV on Pu)", "starting_structure": "a calculated one from the Alexandria database"}, "ground_state": {"method": "r²SCAN+U", "program": "dft", "energy_above_hull_meV_per_atom": 44, "magnetic_order": "ferromagnetic", "kind_of_order_is_decided_in_this_method": false}, "notes_on_the_results": {"notes": ["Part of Tl 6p lies far down, among the s bands, which pull its lower mark down to −16.5 eV, and can pull its centre too, which comes out at −5.92 eV, so neither is given as a value.", "Part of Pu 6d lies far down, among the s bands, which pull its lower mark down to −16.6 eV, and can pull its centre too, which comes out at −6.44 eV, so neither is given as a value.", "Within 1.5 eV of the Fermi level the density of states, per eV and atom and averaged over about 0.1 eV, is highest (1.94) at −0.80 eV. It stays above half of that from −0.93 to −0.63 eV. Unaveraged, it is under 0.002, as in a gap or a very light band, from about +0.28 to +0.83 eV.", "The remaining notes are on the crystal's structure and ground state.", "The magnetic order is undecided, since the lowest states are too close to rank with confidence.", "An order of the f orbitals strains the crystal by up to 1.2% and shifts atoms by up to 0.05 Å, which is averaged out in the structure that is given.", "The electrons with a U may settle in several states, and this is the lowest that a search found in this cell. An order of f orbitals can distort a crystal far more here than it really does.", "The ground state's Fermi level lies about 0.3 eV below a gap of about 0.6 eV, with 1 hole between them for every 12 atoms.", "The crystal comes out as a metal with its U, which suits insulators: a U favours moments, and an order of charges or orbitals that would open a gap can be missed."]}, "run_times": {"this_property": ["r²SCAN+U single point with density of states (12 atoms, 150 k-points, 891-point k-mesh for the density of states, spin-polarised): 6.3 min on 16 vCPUs (Intel Xeon)."]}}